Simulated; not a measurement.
{"formula": "Ag4AuAl", "space_group": "Cmmm", "property": "Bader charges", "method": {"name": "r²SCAN, with Bader's analysis of the density", "program": "our DFT code", "known_error": "In our tests on over 100 crystals, our DFT code's and VASP's mean charges of an element differed by 0.01 e in the median, and by about 0.3 e at most, in perchlorates, where our DFT code's match a calculation with all the electrons."}, "notes": ["A Bader charge is not an oxidation state: in a salt it's usually smaller, and in an alloy it also counts how the atoms share the space.", "Our own script averages the atoms' charges, and gives any maximum of the density on a bond between two like atoms of a non-metal or metalloid to those atoms.", "Electrons between the atoms, as in an electride, count as an atom's unless the density has a maximum there.", "The values leave out spin–orbit coupling."], "values": {"mean_charges_e": {"Ag": -0.08, "Au": -0.99, "Al": 1.3}, "mean_basin_volumes_Å3": {"Ag": 17.1, "Au": 22.3, "Al": 10.4}}, "structure": {"cell": {"a": 3.973, "b": 12.774, "c": 3.989}, "sites": [["Ag", "4i", 0, 0.3333, 0], ["Ag", "4j", 0, 0.1639, 0.5], ["Au", "2a", 0, 0, 0], ["Al", "2c", 0.5, 0, 0.5]], "relaxed_in": "r²SCAN", "starting_structure": "a calculated one from the Alexandria database"}, "ground_state": {"method": "r²SCAN", "program": "our DFT code", "energy_above_hull_meV_per_atom": 56, "magnetic_order": "none"}, "run_times": {"this_property": ["Our DFT code, r²SCAN single point with Bader charges (6 atoms, 864 k-points): 20 s on 4 vCPUs (AMD EPYC)."]}}